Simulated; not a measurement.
{"formula": "GaN", "space_group": "P6_3mc", "property": "the elastic constants, and the bulk, shear and Young's moduli", "method": {"name": "small strains, starting from the crystal as relaxed in LDA", "program": "our DFT code", "run_in": "LDA", "as_run": ["Our DFT code strained the relaxed crystal, in LDA."], "in_general": "The cell is strained slightly along each independent direction, its atoms are relaxed, and the elastic constants are read from the stresses, in the ground state's own method and magnetic order. The moduli are Hill's means for a dense polycrystal at 0 K. They say how a perfect crystal gives at first, and nothing of when it yields or breaks. Our DFT code, VASP or ABINIT gives the forces and stresses, and our own scripts fit the constants to them. Outside our DFT code they also relax the atoms, and they correct VASP's stress for its cutoff."}, "notes": ["Our DFT code strained the relaxed crystal, in LDA."], "values": {"bulk_modulus_in_GPa": 203, "shear_modulus_in_GPa": 114, "Young's_modulus_in_GPa": 287}, "structure": {"cell": {"a": 3.152, "c": 5.138}, "sites": [["Ga", "2b", "1/3", "2/3", 0], ["N", "2b", "1/3", "2/3", 0.3764]], "relaxed_in": "LDA", "starting_structure": "a calculated one from the Materials Project"}, "notes_on_the_results": {"notes": ["Elastic constants in GPa (atoms relaxed under strains of about 1%, x along a and y in the plane of a and b): C₁₁ = 368, C₁₂ = 139, C₁₃ = 101, C₃₃ = 410, C₄₄ = 96.7.", "A polycrystal, by Hill's mean: bulk modulus 203 GPa, shear modulus 114 GPa, Young's modulus 287 GPa, Poisson's ratio 0.26."]}, "run_times": {"this_calculation": ["Our DFT code, LDA relaxation in a fixed cell for the elastic constants, 4 runs (4 atoms, 486 k-points, 3 steps): 3 to 8 s each on 4 vCPUs (Intel Xeon), summing to 22 s."]}}